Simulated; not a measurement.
{"formula": "C16H20BrN", "space_group": "P2_1", "property": "electric field gradients and quadrupole couplings", "method": {"name": "r²SCAN+rVV10", "program": "dft", "known_error": "In our tests on 74 crystals, 83 quadrupole couplings of various elements lay typically 10% from the measured ones, and within 25% four times in five, though small ones can be far off."}, "notes": ["The gradients are for atoms at rest. Vzz is the tensor's principal value of largest size. A coupling is the size of eQVzz/h, for the isotope's tabulated quadrupole moment Q (Stone, IAEA, INDC(NDS)-0833, 2021). A site's number counts its element's sites in the structure's order.", "Our tests had no ²H, and no ¹⁴N in a molecule. Where water or a CH₃, NH₃ or NH₄ group turns, a measured coupling is an average, and can be far smaller.", "The remaining notes are on the crystal's structure and ground state.", "In a crystal of molecules, the gap in r²SCAN+rVV10 was typically 35 to 45% narrower than by G₀W₀ in our tests."], "caution": "Some of these results are doubtful; see the notes after them.", "values": {"sites": {"C1": {"Vzz_1e21_V_per_m2": -0.57, "asymmetry": 0.96}, "C2": {"Vzz_1e21_V_per_m2": 2.65, "asymmetry": 0.28}, "C3": {"Vzz_1e21_V_per_m2": 3.89, "asymmetry": 0.18}, "C4": {"Vzz_1e21_V_per_m2": 1.21, "asymmetry": 0.7}, "C5": {"Vzz_1e21_V_per_m2": -2.52, "asymmetry": 0.73}, "C6": {"Vzz_1e21_V_per_m2": 0.51, "asymmetry": 0.6}, "C7": {"Vzz_1e21_V_per_m2": 0.57, "asymmetry": 0.12}, "C8": {"Vzz_1e21_V_per_m2": 1.06, "asymmetry": 0.57}, "C9": {"Vzz_1e21_V_per_m2": 2.3, "asymmetry": 0.29}, "C10": {"Vzz_1e21_V_per_m2": -0.61, "asymmetry": 0.15}, "C11": {"Vzz_1e21_V_per_m2": -0.46, "asymmetry": 0.36}, "C12": {"Vzz_1e21_V_per_m2": 0.92, "asymmetry": 0.68}, "C13": {"Vzz_1e21_V_per_m2": 2.63, "asymmetry": 0.1}, "C14": {"Vzz_1e21_V_per_m2": -3.31, "asymmetry": 0.9}, "C15": {"Vzz_1e21_V_per_m2": 2.32, "asymmetry": 0.25}, "C16": {"Vzz_1e21_V_per_m2": 0.43, "asymmetry": 0.32}, "H1": {"Vzz_1e21_V_per_m2": 2.69, "asymmetry": 0.02, "isotope": "2H", "quadrupole_coupling_size_MHz": 0.186, "highest_NQR_line_MHz": 0.14}, "H2": {"Vzz_1e21_V_per_m2": 2.81, "asymmetry": 0.03, "isotope": "2H", "quadrupole_coupling_size_MHz": 0.194, "highest_NQR_line_MHz": 0.147}, "H3": {"Vzz_1e21_V_per_m2": 2.85, "asymmetry": 0.04, "isotope": "2H", "quadrupole_coupling_size_MHz": 0.197, "highest_NQR_line_MHz": 0.15}, "H4": {"Vzz_1e21_V_per_m2": 2.64, "asymmetry": 0.03, "isotope": "2H", "quadrupole_coupling_size_MHz": 0.183, "highest_NQR_line_MHz": 0.138}, "H5": {"Vzz_1e21_V_per_m2": 2.77, "asymmetry": 0.03, "isotope": "2H", "quadrupole_coupling_size_MHz": 0.192, "highest_NQR_line_MHz": 0.145}, "H6": {"Vzz_1e21_V_per_m2": 2.88, "asymmetry": 0.07, "isotope": "2H", "quadrupole_coupling_size_MHz": 0.199, "highest_NQR_line_MHz": 0.153}, "H7": {"Vzz_1e21_V_per_m2": 2.84, "asymmetry": 0.03, "isotope": "2H", "quadrupole_coupling_size_MHz": 0.196, "highest_NQR_line_MHz": 0.148}, "H8": {"Vzz_1e21_V_per_m2": 2.63, "asymmetry": 0.01, "isotope": "2H", "quadrupole_coupling_size_MHz": 0.182, "highest_NQR_line_MHz": 0.137}, "H9": {"Vzz_1e21_V_per_m2": 2.8, "asymmetry": 0.04, "isotope": "2H", "quadrupole_coupling_size_MHz": 0.194, "highest_NQR_line_MHz": 0.147}, "H10": {"Vzz_1e21_V_per_m2": 2.77, "asymmetry": 0.02, "isotope": "2H", "quadrupole_coupling_size_MHz": 0.191, "highest_NQR_line_MHz": 0.145}, "H11": {"Vzz_1e21_V_per_m2": 2.75, "asymmetry": 0.02, "isotope": "2H", "quadrupole_coupling_size_MHz": 0.19, "highest_NQR_line_MHz": 0.143}, "H12": {"Vzz_1e21_V_per_m2": 2.74, "asymmetry": 0.02, "isotope": "2H", "quadrupole_coupling_size_MHz": 0.189, "highest_NQR_line_MHz": 0.143}, "H13": {"Vzz_1e21_V_per_m2": 2.7, "asymmetry": 0.01, "isotope": "2H", "quadrupole_coupling_size_MHz": 0.186, "highest_NQR_line_MHz": 0.14}, "H14": {"Vzz_1e21_V_per_m2": 2.9, "asymmetry": 0.05, "isotope": "2H", "quadrupole_coupling_size_MHz": 0.2, "highest_NQR_line_MHz": 0.153}, "H15": {"Vzz_1e21_V_per_m2": 2.7, "asymmetry": 0.01, "isotope": "2H", "quadrupole_coupling_size_MHz": 0.186, "highest_NQR_line_MHz": 0.14}, "H16": {"Vzz_1e21_V_per_m2": 2.69, "asymmetry": 0.02, "isotope": "2H", "quadrupole_coupling_size_MHz": 0.186, "highest_NQR_line_MHz": 0.14}, "H17": {"Vzz_1e21_V_per_m2": 2.81, "asymmetry": 0.03, "isotope": "2H", "quadrupole_coupling_size_MHz": 0.194, "highest_NQR_line_MHz": 0.147}, "H18": {"Vzz_1e21_V_per_m2": 2.82, "asymmetry": 0.02, "isotope": "2H", "quadrupole_coupling_size_MHz": 0.195, "highest_NQR_line_MHz": 0.147}, "H19": {"Vzz_1e21_V_per_m2": 2.9, "asymmetry": 0.07, "isotope": "2H", "quadrupole_coupling_size_MHz": 0.2, "highest_NQR_line_MHz": 0.154}, "H20": {"Vzz_1e21_V_per_m2": 2.76, "asymmetry": 0.03, "isotope": "2H", "quadrupole_coupling_size_MHz": 0.191, "highest_NQR_line_MHz": 0.145}, "N": {"Vzz_1e21_V_per_m2": -8.67, "asymmetry": 0.17, "isotope": "14N", "quadrupole_coupling_size_MHz": 4.28, "highest_NQR_line_MHz": 3.39}, "Br": {"Vzz_1e21_V_per_m2": 72.9, "asymmetry": 0.1, "Vzz_axis": "towards a neighbouring C", "isotope": "79Br", "quadrupole_coupling_size_MHz": 544, "highest_NQR_line_MHz": 272}}}, "structure": {"cell": {"a": 9.37, "b": 6.515, "c": 11.125, "beta": 88.86}, "sites": [["C", "2a", 0.0661, 0, 0.2777], ["C", "2a", 0.0884, 0.5155, 0.7555], ["C", "2a", 0.0912, 0.2199, 0.3172], ["C", "2a", 0.0918, 0.8655, 0.3896], ["C", "2a", 0.1286, 0.7213, 0.739], ["C", "2a", 0.1309, 0.0614, 0.0568], ["C", "2a", 0.1688, 0.7118, 0.1443], ["C", "2a", 0.1671, 0.9419, 0.1698], ["C", "2a", 0.1855, 0.3734, 0.7973], ["C", "2a", 0.2273, 0.275, 0.3746], ["C", "2a", 0.241, 0.9015, 0.4383], ["C", "2a", 0.26, 0.1243, 0.4783], ["C", "2a", 0.2648, 0.7892, 0.7649], ["C", "2a", 0.3217, 0.4446, 0.8239], ["C", "2a", 0.3625, 0.6483, 0.809], ["C", "2a", 0.4079, 0.1682, 0.5259], ["H", "2a", 0.0136, 0.9085, 0.4596], ["H", "2a", 0.0285, 0.0117, 0.0219], ["H", "2a", 0.0611, 0.6505, 0.137], ["H", "2a", 0.0721, 0.7046, 0.3676], ["H", "2a", 0.1252, 0.2271, 0.0729], ["H", "2a", 0.1576, 0.2133, 0.809], ["H", "2a", 0.2219, 0.6253, 0.2145], ["H", "2a", 0.1807, 0.152, 0.5505], ["H", "2a", 0.2128, 0.0338, -0.0123], ["H", "2a", 0.2252, 0.6822, 0.0591], ["H", "2a", 0.2237, 0.4331, 0.4073], ["H", "2a", 0.2571, 0.8009, 0.5156], ["H", "2a", 0.275, 0.9862, 0.1954], ["H", "2a", 0.2953, 0.9479, 0.7516], ["H", "2a", 0.3154, 0.2646, 0.3081], ["H", "2a", 0.3235, 0.8606, 0.3711], ["H", "2a", 0.4134, 0.3226, 0.5638], ["H", "2a", 0.4369, 0.0595, 0.5962], ["H", "2a", 0.469, 0.6968, 0.8324], ["H", "2a", 0.4887, 0.1572, 0.4537], ["N", "2a", 0.0175, 0.8408, 0.6921], ["Br", "2a", 0.4595, 0.2573, 0.8841]], "relaxed_in": "r²SCAN+rVV10", "starting_structure": "a measured one from the Crystallography Open Database"}, "ground_state": {"method": "r²SCAN+rVV10", "program": "dft", "energy_above_hull_meV_per_atom": 151, "magnetic_order": "none"}, "notes_on_the_results": {"notes": ["Among the atoms of Br, Vzz lies along 2 different directions.", "By Löwdin's projections, Br's p orbital along the axis of Vzz holds 1.21 electrons, and the two across it 1.94 each on average. These counts move charge from anions to cations, so they compare only between sites with like neighbours, and to about 0.03 electron. In our tests such counts followed large changes of a gradient, but not always those of about 10%.", "Where the asymmetry is near 1, Vzz's sign and axis say little.", "The remaining notes are on the crystal's structure and ground state.", "Its volume ends 9% smaller than in the measured structure from which it began. The calculation leaves out thermal and zero-point expansion."]}, "run_times": {"this_property": ["r²SCAN+rVV10 single point with electric field gradients (76 atoms, 60 k-points): 30 s on 16 vCPUs (AMD EPYC).", "r²SCAN+rVV10 single point (76 atoms, 60 k-points): 48 s on 16 vCPUs (AMD EPYC).", "Together these used 21 vCPU-minutes."]}}